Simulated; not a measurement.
{"formula": "EuNi4B", "space_group": "P6/mmm", "property": "Bader charges", "method": {"name": "r²SCAN, with Bader's analysis of the density", "program": "our DFT code", "known_error": "In our tests on over 100 crystals, our DFT code's and VASP's mean charges of an element differed by 0.01 e in the median, and by about 0.3 e at most, in perchlorates, where our DFT code's match a calculation with all the electrons."}, "notes": ["Sites are numbered by element in the order of the structure's list, and are given only where an element's atoms differ by 0.05 e or more.", "A Bader charge is not an oxidation state: in a salt it's usually smaller, and in an alloy it also counts how the atoms share the space.", "Our own script averages the atoms' charges, and gives any maximum of the density on a bond between two like atoms of a non-metal or metalloid to those atoms.", "Electrons between the atoms, as in an electride, count as an atom's unless the density has a maximum there.", "The remaining notes are on the crystal's structure and ground state.", "r²SCAN puts Eu's filled 4f levels too high, which narrows the gap of a compound of divalent Eu or closes it, and its volume can be 5% too small. It also binds trivalent Eu too weakly, by about 0.6 eV for each Eu atom beyond its usual error, in our test against measurement.", "r²SCAN can choose the wrong magnetic order in a metal."], "values": {"mean_charges_e": {"Eu": 1.31, "Ni": -0.25, "B": -0.31}, "charges_of_unlike_sites_e": {"Ni1": -0.29, "Ni2": -0.24}, "mean_basin_volumes_Å3": {"Eu": 16.6, "Ni": 12.7, "B": 7.7}}, "structure": {"cell": {"a": 5.041, "c": 6.825}, "sites": [["Eu", "1a", 0, 0, 0], ["Eu", "1b", 0, 0, 0.5], ["Ni", "2c", "1/3", "2/3", 0], ["Ni", "6i", 0.5, 0, 0.2945], ["B", "2d", "1/3", "2/3", 0.5]], "relaxed_in": "r²SCAN", "starting_structure": "a calculated one from the Materials Project"}, "ground_state": {"method": "r²SCAN", "program": "our DFT code", "energy_above_hull_meV_per_atom": 0, "magnetic_order": "ferromagnetic"}, "notes_on_the_results": {"notes": ["The remaining notes are on the crystal's structure and ground state.", "One structure of this formula that might lie lower, EuNi₄B (structure by analogy, space group Imma, with 36 atoms in its primitive cell), went uncalculated, so the energy above the hull may be too low."]}, "run_times": {"this_property": ["Our DFT code, r²SCAN single point with Bader charges (12 atoms, 800 k-points, spin-polarised): 42 s on 16 vCPUs (AMD EPYC)."]}}